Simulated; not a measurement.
{"formula": "Sc4Rh2PdSn", "space_group": "R-3m", "property": "plasma frequency and Fermi velocity", "method": {"name": "r²SCAN", "program": "The DFT code and BoltzTraP2 26.3.1", "known_error": "In our tests on 28 metals, its plasma frequencies missed the measured ones by 13% in the median and were mostly too high, most of all in the magnets Fe and FeSn, at 1.7 and 2.6 times the measured."}, "notes": ["BoltzTraP2 interpolated the bands from 2891 irreducible k-points. The sums over the Fermi surface are at 300 K, without spin–orbit coupling. The plasma frequency is Drude's, unscreened. All electrons are taken to have one mean free path λ, which isn't calculated. Correlations that make electrons heavier are left out."], "values": {"plasma_frequency_eV": 3.64, "rms_fermi_velocity_1e5_m_per_s": 4.19, "resistivity_times_mean_free_path_1e-16_ohm_m2": 17.2, "lowest_plasma_frequency_eV": 3.37, "highest_plasma_frequency_eV": 3.77, "resistivity_times_mean_free_path_along_best_axis_1e-16_ohm_m2": 15.9, "resistivity_times_mean_free_path_along_worst_axis_1e-16_ohm_m2": 20.3}, "structure": {"cell": {"a": 4.688, "c": 23.153}, "sites": [["Sc", "6c", 0, 0, 0.1183], ["Sc", "6c", 0, 0, 0.3702], ["Rh", "6c", 0, 0, 0.2497], ["Pd", "3a", 0, 0, 0], ["Sn", "3b", 0, 0, 0.5]], "relaxed_in": "r²SCAN", "starting_structure": "a calculated one from the Alexandria database"}, "ground_state": {"method": "r²SCAN", "program": "dft", "energy_above_hull_meV_per_atom": 102, "magnetic_order": "none"}, "notes_on_the_results": {"notes": ["The plasma frequency is 3.77 eV in the ab plane and 3.37 along c, with a root mean square of 3.64. On their own k-mesh, these sums have 0.53 states per eV and atom at the Fermi level.", "The resistivity times λ is 15.9 × 10⁻¹⁶ Ω m² in the ab plane and 20.3 along c, with a harmonic mean of 17.2."]}, "run_times": {"this_property": ["r²SCAN single point with band energies, 2 runs (8 atoms, 338 k-points): 22 s (bands at 58 k-points) and 36 s (bands at 144 k-points) on 4 vCPUs (Intel Xeon).", "r²SCAN single point with band energies, 8 runs (8 atoms, 338 k-points): from 15 s (bands at 396 k-points) to 42 s (bands at 1,445 k-points) on 16 vCPUs (Intel Xeon), summing to 3.2 min.", "BoltzTraP2, band interpolation and Boltzmann transport, 5 runs (8 atoms, 5 bands): from 4 s (58 irreducible k-points) to 63 s (2,891 irreducible k-points) on 4 vCPUs (AMD EPYC), summing to 89 s.", "Together these used 62 vCPU-minutes."]}}